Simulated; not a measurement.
{"what": "The passage of one Al atom through monolayer 1T-ZrS₂ with one S vacancy in the upper face.", "series": ["Metals through monolayer 1T-ZrS₂ with one S vacancy in the upper face (the metal changes)", "Al through openings in monolayer 1T-ZrS₂ (the opening changes)", "Al through sheets with one chalcogen vacancy in the upper face (the sheet changes)"], "method": "Plane-wave PAW DFT in our DFT code, with a smooth cutoff about 330 eV, Gaussian smearing of 0.01 eV, a dipole correction and a search for lower electronic states at each minimum and top. Structures, and every value that names no other method, are from r²SCAN+rVV10 on Γ alone, at its own lattice constant. The values of HSE06+rVV10, rev-vdW-DF2, RPBE are single points at those structures, and not their own minima or saddles. HSE06's rVV10 has our DFT code's own fitted damping. RPBE has no dispersion. Each value under energies includes the change that r²SCAN+rVV10 gave on a Γ-centred 3×3 k-mesh. The periodic cell is neutral, with one guest, and the sheet free-standing, with no substrate, metal film or field. Energies are static, with no zero-point or thermal terms, and with collinear spin and no spin–orbit coupling.", "search": "The learned potential PET-MAD-S 1.6 proposed the structures: it dropped the atom on up to ten spots of each face (or of one, where they're alike) and put it at 16 random places in the sheet, all within 2.7 Å of the defect's middle, and relaxed 12 ways through, of which 1 had its minima relaxed in DFT. The minima and tops given here were then relaxed in r²SCAN+rVV10, with every atom free and the cell fixed, the tops by a climbing elastic band. The atom was also dropped into the widest channel in r²SCAN+rVV10 itself. The path is the lowest over all those hops, which may be joined through copies by symmetry. Hops that looked far lower than the highest weren't climbed. No path was tried on which the atom stays behind in place of one of the sheet's, so a lower route may exist. The landings and the path were chosen on the coarser k-mesh. In choosing the deepest minimum, one more within 0.15 eV of the lowest was also compared on the finer one.", "lab_check": "The barriers are unchecked, as we found no measured one for a metal's passage through a known opening. Against related measurements, mostly on supported sheets or bulk crystals, r²SCAN+rVV10 missed two of our marks. Taking a top under the free atom's energy plus 0.3 eV as passable, it gave 4 of 5 reported outcomes (3 of them inferred with DFT's help), but not the only one that was blocked, Au at bilayer silica. For K on graphene it gave a binding 46% (0.46 eV) stronger, and a height just over 7% lower, than those on graphite, against marks of 25% and 7%. It met our marks on 6 bond lengths in graphene's holes (1.2% off on average; 4 are EXAFS fits of N-doped carbon powders) and on adatoms' sites and magnetism (5 of 6 right, but not Co's site).", "known_errors": "The search can miss a lower path or minimum. A second one, with other random starts and twice the effort, moved 5 of 58 random cases' barriers by over 0.1 eV: one down by 0.4 eV (53%), and four up by 8 to 14%. Another learned potential led DFT to a barrier over 0.1 eV lower in 2 of 27 (by 4 to 5%), and to such a deeper minimum in 1 of 28 (by 7% of its binding). Cells about twice as large moved 10 barriers by 0.05 eV on average (1.5% of their mean, but 45% of the smallest), and their binding energies by up to 7%, though the cases that depend most on the k-mesh weren't among them. In 4 cases VASP, on the same structures, differed by up to 0.02 eV in the barrier (at most 8%) and up to 0.13 eV in the binding energy (29% of that one).", "definitions": "A minimum counts if the guest has pulled none of the sheet's atoms from its place and lies within 3.5 Å of the defect's axis, or else only where no other was found. A landing is the lowest such one that an atom dropped from that side relaxed into, which can lie within the sheet, or at which the proposed paths stopped at over 1.9 Å from the middle on that side, if the way from there has the same top. A barrier is the path's top over that landing, so it leaves out the energy to get away again afterwards. The binding energy is the free atom's and the empty sheet's, less that of the deepest minimum that counts, which needn't lie on the path. A height is over the sheet's middle plane, as that lies about the atom. The solid metal is fcc Al.", "empty_sheet": {"cell": "Zr16S31", "unstrained_lattice_constant_A": 3.678, "faces_are_alike": false, "widest_straight_channel_radius_to_the_nuclei_A": 2.06, "cell_moment_muB": {"r²SCAN+rVV10": 0.0, "HSE06+rVV10": 0.0, "rev-vdW-DF2": 0.0, "RPBE": 0.0}, "highest_filled_and_lowest_empty_level_from_the_upper_vacuum_eV": {"r²SCAN+rVV10": [-5.3, -5.15], "HSE06+rVV10": [-5.33, -5.0]}, "about": "This is the lowest form that was found from starts near the plain cut. One whose atoms have hopped to other sites could be lower.", "largest_move_as_the_opening_relaxed_A": 0.44}, "free_atom_moment_muB": {"r²SCAN+rVV10": 1.0, "HSE06+rVV10": 1.0, "rev-vdW-DF2": 1.0, "RPBE": 1.0}, "energies": {"barrier_from_above_eV": {"r²SCAN+rVV10": 1.95, "HSE06+rVV10": 1.82, "rev-vdW-DF2": 1.71, "RPBE": 1.82}, "barrier_from_below_eV": {"r²SCAN+rVV10": 1.57, "HSE06+rVV10": 1.47, "rev-vdW-DF2": 1.57, "RPBE": 1.74}, "binding_energy_eV": {"r²SCAN+rVV10": 2.83, "HSE06+rVV10": 2.79, "rev-vdW-DF2": 2.65, "RPBE": 2.23}, "top_over_the_free_atom_eV": {"r²SCAN+rVV10": -0.88, "HSE06+rVV10": -0.96, "rev-vdW-DF2": -0.94, "RPBE": -0.41}, "deepest_minimum_over_the_solid_metal_eV": {"r²SCAN+rVV10": 0.91}, "top_over_the_solid_metal_eV": {"r²SCAN+rVV10": 2.86}, "deepest_minimum_over_an_adatom_on_the_perfect_sheet_eV": {"r²SCAN+rVV10": -0.25, "HSE06+rVV10": -0.25, "rev-vdW-DF2": 0.02, "RPBE": 0.05}, "top_over_an_adatom_on_the_perfect_sheet_eV": {"r²SCAN+rVV10": 1.7, "HSE06+rVV10": 1.57, "rev-vdW-DF2": 1.73, "RPBE": 1.87}}, "agreement": {"barrier_from_above": "The 4 functionals span 0.24 eV (12% of r²SCAN+rVV10's value), and agree on the sign.", "binding_energy": "The 4 functionals span 0.60 eV (21% of r²SCAN+rVV10's value), and agree on the sign.", "top_over_the_free_atom": "The 4 functionals span 0.55 eV (62% of r²SCAN+rVV10's value), and agree on the sign."}, "rates": {"about": "log₁₀ of the passages a second of an atom at the upper landing, by Arrhenius's law with an assumed, and not calculated, attempt frequency of 10¹³ per second. It leaves out getting away on the far side, and the atom's leaving by easier ways.", "at_100_C": {"r²SCAN+rVV10": -13.3, "HSE06+rVV10": -11.6, "rev-vdW-DF2": -10.1, "RPBE": -11.6, "spread_in_decades": 3.2}, "at_400_C": {"r²SCAN+rVV10": -1.6, "HSE06+rVV10": -0.6, "rev-vdW-DF2": 0.2, "RPBE": -0.6, "spread_in_decades": 1.8}}, "landing_from_above": {"height_A": 2.15, "nearest_neighbours_A": {"S": [2.37, 2.37], "Zr": [3.04, 3.05]}, "guest_hirshfeld_moment_muB": 0.41, "guest_bader_charge_e": 0.81, "largest_move_of_a_sheet_atom_A": 0.28, "cell_moment_muB": {"r²SCAN+rVV10": 1.0, "HSE06+rVV10": 1.0, "rev-vdW-DF2": 1.0, "RPBE": 1.0}, "about_the_moments": "On the finer k-mesh r²SCAN+rVV10 gives the cell 1.22 μB, so these moments, and the splitting of any levels, come partly from the coarser one.", "highest_filled_and_lowest_empty_level_from_the_upper_vacuum_eV": {"r²SCAN+rVV10": [-5.15, -5.02], "HSE06+rVV10": [-5.2, -4.87]}}, "landing_from_below": {"height_A": -3.01, "nearest_neighbours_A": {"S": [2.58, 2.58, 2.58]}, "guest_hirshfeld_moment_muB": 0.01, "guest_bader_charge_e": 1.03, "largest_move_of_a_sheet_atom_A": 0.13, "cell_moment_muB": {"r²SCAN+rVV10": 3.0, "HSE06+rVV10": 3.0, "rev-vdW-DF2": 3.0, "RPBE": 3.0}, "highest_filled_and_lowest_empty_level_from_the_upper_vacuum_eV": {"r²SCAN+rVV10": [-5.3, -5.17], "HSE06+rVV10": [-5.35, -5.02]}}, "top_of_the_path": {"height_A": -0.02, "nearest_neighbours_A": {"S": [2.38, 2.38, 2.39], "Zr": [2.62, 2.71, 2.71]}, "guest_hirshfeld_moment_muB": 0.0, "guest_bader_charge_e": 1.16, "largest_move_of_a_sheet_atom_A": 0.69, "cell_moment_muB": {"r²SCAN+rVV10": 1.0, "HSE06+rVV10": 1.0, "rev-vdW-DF2": 1.0, "RPBE": 1.0}, "highest_filled_and_lowest_empty_level_from_the_upper_vacuum_eV": {"r²SCAN+rVV10": [-5.34, -5.22], "HSE06+rVV10": [-5.42, -5.07]}, "energy_of_bending_the_sheet_alone_eV": 1.49}, "path": {"about": "From above to below, in r²SCAN+rVV10, without the finer mesh. Energies count from the landing from above, and the images' include the smearing's entropy.", "steps": [{"minimum_eV": 0.0, "height_A": 2.15, "nearest_neighbours_A": {"S": [2.37, 2.37], "Zr": [3.04, 3.05]}}, {"hop": "climbed", "top_eV": 1.87, "images_height_A": [2.15, 1.97, 1.41, 1.11, 0.66, -0.02, -0.61, -1.23, -1.6], "images_eV": [0.0, 0.24, 0.54, 1.07, 1.67, 1.87, 1.69, 1.09, 0.81], "images_cell_moment_muB": [1.0, 1.0, 1.0, 1.0, 1.0, 1.0, 1.0, 3.0, 3.0]}, {"minimum_eV": 0.81, "height_A": -1.6, "nearest_neighbours_A": {"S": [2.18, 2.18, 2.18], "Zr": [2.86, 2.86, 2.86]}}, {"hop": "climbed", "top_eV": 0.98, "images_height_A": [-1.6, -2.03, -2.47, -2.79, -3.02], "images_eV": [0.81, 0.98, 0.66, 0.43, 0.31], "images_cell_moment_muB": [3.0, 3.0, 3.0, 3.0, 1.0]}, {"minimum_eV": 0.3, "height_A": -3.01, "nearest_neighbours_A": {"S": [2.58, 2.58, 2.58]}}], "crosses_this_far_from_the_axis_A": 0.0}, "structures": {"about": "Cartesian positions in Å, from r²SCAN+rVV10, of the guest and of 24 of the sheet's atoms about its way.", "cell": [[14.714, 0.0, 0.0], [-7.357, 12.742, 0.0], [0.0, 0.0, 17.0]], "empty": ["Zr -2.12 1.22 -0.30", "S -1.79 -1.03 -1.42", "S -1.84 3.08 1.37", "S -3.85 2.22 -1.59", "Zr 0.00 -2.44 -0.30", "S 1.75 -3.13 1.37", "S 0.00 -4.44 -1.59", "Zr 2.12 1.22 -0.30", "S 3.59 0.05 1.37", "S 1.79 -1.03 -1.42", "Zr 0.00 4.25 0.01", "S 1.84 3.08 1.37", "S 0.00 2.06 -1.42", "S -1.85 5.32 -1.41", "Zr 3.68 -2.12 0.01", "S 3.68 -4.26 -1.41", "S 5.53 -1.05 -1.41", "S 3.85 2.22 -1.59", "S 1.85 5.32 -1.41", "S -3.59 0.05 1.37", "S -5.53 -1.05 -1.41", "Zr -3.68 -2.12 0.01", "S -1.75 -3.13 1.37", "S -3.68 -4.26 -1.41"], "landing_from_above": ["Al -1.34 -0.77 1.94", "Zr -1.95 1.12 -0.37", "S -1.89 -1.09 -1.67", "S -1.80 3.01 1.34", "S -3.84 2.18 -1.50", "Zr -0.01 -2.24 -0.37", "S 1.70 -3.06 1.34", "S -0.03 -4.41 -1.50", "Zr 2.06 1.19 -0.21", "S 3.57 0.02 1.43", "S 1.83 -1.00 -1.50", "Zr 0.00 4.27 -0.01", "S 1.80 3.08 1.43", "S 0.05 2.09 -1.51", "S -1.87 5.29 -1.42", "Zr 3.70 -2.13 -0.01", "S 3.64 -4.26 -1.42", "S 5.51 -1.00 -1.39", "S 3.83 2.21 -1.44", "S 1.89 5.28 -1.39", "S -3.53 -0.06 1.42", "S -5.59 -1.02 -1.48", "Zr -3.72 -2.15 -0.19", "S -1.82 -3.03 1.42", "S -3.68 -4.34 -1.48"], "landing_from_below": ["Al 0.00 0.00 -3.07", "Zr -2.13 1.23 -0.17", "S -1.72 -0.99 -1.43", "S -1.81 3.12 1.41", "S -3.81 2.20 -1.53", "Zr 0.00 -2.45 -0.17", "S 1.79 -3.13 1.41", "S 0.00 -4.40 -1.53", "Zr 2.13 1.23 -0.17", "S 3.61 0.01 1.41", "S 1.72 -0.99 -1.43", "Zr 0.00 4.31 -0.01", "S 1.81 3.12 1.41", "S 0.00 1.99 -1.43", "S -1.86 5.29 -1.46", "Zr 3.73 -2.16 -0.01", "S 3.65 -4.26 -1.46", "S 5.51 -1.03 -1.46", "S 3.81 2.20 -1.53", "S 1.86 5.29 -1.46", "S -3.61 0.01 1.41", "S -5.51 -1.03 -1.46", "Zr -3.73 -2.16 -0.01", "S -1.79 -3.13 1.41", "S -3.65 -4.26 -1.46"], "top_of_the_path": ["Al 0.03 0.02 -0.01", "Zr -2.27 1.40 -0.36", "S -1.63 -0.94 -1.44", "S -1.91 3.13 1.37", "S -4.00 2.31 -1.68", "Zr 0.08 -2.66 -0.36", "S 1.76 -3.22 1.37", "S 0.00 -4.61 -1.68", "Zr 2.28 1.32 0.36", "S 3.81 -0.10 1.64", "S 1.82 -0.93 -1.27", "Zr -0.04 4.30 0.07", "S 1.82 3.35 1.64", "S 0.11 2.04 -1.27", "S -1.82 5.30 -1.44", "Zr 3.71 -2.18 0.07", "S 3.68 -4.23 -1.45", "S 5.48 -1.03 -1.40", "S 3.73 2.15 -1.40", "S 1.84 5.26 -1.40", "S -3.61 0.07 1.25", "S -5.53 -1.05 -1.50", "Zr -3.73 -2.15 -0.06", "S -1.74 -3.16 1.25", "S -3.68 -4.26 -1.50"]}, "run_times": ["relaxation with r²SCAN+rVV10 in our DFT code (3 atoms): 7 s on 8 vCPUs (AMD EPYC).", "starting structures, relaxed by the learned potential PET-MAD-S 1.6 (47 atoms): 32 s on 4 vCPUs (AMD EPYC).", "r²SCAN+rVV10 relaxations in our DFT code, with searches for lower electronic states, 25 runs (47 to 48 atoms): 45 to 703 s each on 16 vCPUs (AMD EPYC, Intel Xeon).", "a search for resting places and paths, by the learned potential PET-MAD-S 1.6 (48 atoms): 269 s on 8 vCPUs (AMD EPYC).", "r²SCAN+rVV10 climbing elastic band in our DFT code, with a search for lower electronic states at its top, 2 runs (48 atoms): 934 to 1,160 s each on 16 vCPUs (AMD EPYC, Intel Xeon).", "single points in our DFT code, with searches for lower electronic states, by r²SCAN+rVV10, rev-vdW-DF2, RPBE, 6 runs (1 to 48 atoms): 78 to 951 s each on 16 vCPUs (AMD EPYC, Intel Xeon).", "HSE06+rVV10 single point in our DFT code, started from r²SCAN+rVV10's, with searches for lower electronic states, 5 runs (1 to 48 atoms): 27 to 49 s each on one H200.", "single points in our DFT code, with searches for lower electronic states, by r²SCAN+rVV10 (47 atoms): 83 s on 16 vCPUs (AMD EPYC).", "r²SCAN+rVV10 relaxation of the solid metal in our DFT code (1 atoms): 9 s on 8 vCPUs (AMD EPYC)."]}